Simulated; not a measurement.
{"formula": "CsFe3(SeO3)2F6", "space_group": "P-3m1", "property": "surface energy and band edges", "of": {"face": "(0 0 0 1)", "termination": "half a plane of Cs, with 3 O at 1.91 Å beneath it as cut"}, "method": {"name": "r²SCAN+U (U = 2.5 eV on Fe) on a slab, with HSE06 for the band edges that are marked so", "program": "dft", "known_error": "Magnets with a gap are untested, and on ten faces of other crystals ionisation energies were on average 0.8 eV too low in r²SCAN and 0.4 eV off in HSE06, and up to 1.7 and 1.1 too low. No slab in those tests had a U."}, "notes": ["The slab was started in the crystal's magnetic order, and no other was tried at the face.", "The moments are sizes, for each element's outermost atoms, however deep those lie. Each is within a sphere whose radius is about 0.4 of its atom's shortest bond, so a change in that bond at the face changes the value by that alone.", "The cut leaves half of one plane on each side, and a face that ends in a whole plane can have very different values.", "The cut breaks 23.1 Cs–O (3.34 Å) bonds per nm², for the two new faces together.", "With a U, the d or f electrons at a face may have several states, and no other was sought.", "The slab is bare and stoichiometric. A learned potential (PET-OMat) chose its cut and starting positions, from which r²SCAN+U relaxed it, with its middle held. A reconstruction may have been missed.", "The remaining notes are on the crystal's structure and ground state.", "In our tests on oxides, the gap in r²SCAN with a U missed measured ones by 0.5 eV on average, and was about as often too wide as too narrow.", "r²SCAN+U can choose the wrong magnetic order, or give one to a crystal that really has none."], "caution": "The crystal's structure or ground state is in some doubt; see the notes after the results.", "values": {"surface_energy_J_per_m2": 0.25, "ionisation_energy_eV": 5.77, "electron_affinity_eV": 3.16, "ionisation_energy_hse06_eV": 6.59, "electron_affinity_hse06_eV": 2.86, "gap_at_face_eV": 2.61, "tensile_surface_stress_averaged_over_directions_N_per_m": -0.2, "outer_atoms_move_out_from_slab_middle_A": {"Cs": -0.43}, "moment_within_spheres_of_topmost_atoms_μB": {"Fe": 4.0}, "their_moment_within_spheres_in_the_crystal_μB": {"Fe": 4.02}}, "structure": {"cell": {"a": 5.48, "c": 10.598}, "sites": [["Cs", "1a", 0, 0, 0], ["Fe", "1b", 0, 0, 0.5], ["Fe", "2d", "1/3", "2/3", 0.2775], ["Se", "2d", "1/3", "2/3", 0.7436], ["O", "6i", 0.4917, 0.5083, 0.8202], ["F", "6i", 0.1667, 0.8333, 0.3947]], "relaxed_in": "r²SCAN+U (U = 2.5 eV on Fe)", "starting_structure": "a calculated one from the Open Quantum Materials Database", "slab": {"atoms": 72, "thickness_A": 21.2, "surface_cell": {"a": 5.48, "b": 9.49, "gamma": 90.0}}}, "ground_state": {"method": "r²SCAN+U", "program": "dft", "energy_above_hull_meV_per_atom": 0, "magnetic_order": "ferrimagnetic", "kind_of_order_is_decided_in_this_method": false}, "notes_on_the_results": {"notes": ["The remaining notes are on the crystal's structure and ground state.", "The magnetic order is undecided, since the lowest states are too close to rank with confidence."]}, "run_times": {"this_property": ["The learned potential PET-OMat, first guess at the structure, which DFT may not use (18 atoms): 10 s on 4 vCPUs (AMD EPYC).", "The learned potential PET-OMat, screening and relaxations of candidate slabs, 5 runs: from 87 s (at most 96 atoms, 1 face) to 5.4 min (at most 96 atoms, 12 faces) on 16 vCPUs, summing to 15 min.", "r²SCAN+U relaxation in a fixed cell, 8 runs (spin-polarised, cell with vacuum): from 56 s (36 atoms, 6 k-points, 5 steps) to 7.8 min (144 atoms, 4 k-points, 8 steps) on 16 vCPUs (Intel Xeon), summing to 29 min.", "r²SCAN+U single point, 17 runs (spin-polarised): from 14 s (36 atoms, 36 k-points) to 17 min (108 atoms, 8 k-points, cell with vacuum) on 16 vCPUs, summing to 66 min.", "r²SCAN+U single point, 3 runs (18 atoms, spin-polarised): from 66 s (56 k-points) to 94 s (120 k-points) on 4 vCPUs (Intel Xeon), summing to 3.8 min.", "r²SCAN+U single point, 2 runs (108 atoms, 40 k-points, spin-polarised, cell with vacuum): 20 to 44 min each on 32 vCPUs (Intel Xeon).", "r²SCAN+U single point with band energies, 4 runs (spin-polarised, cell with vacuum): from 2.6 min (72 atoms, 12 k-points, bands at 18 k-points) to 15 min (144 atoms, 6 k-points, bands at 14 k-points) on 16 vCPUs (Intel Xeon), summing to 28 min.", "r²SCAN+U single point with band energies (18 atoms, 36 k-points, bands at 1 k-point, spin-polarised): 26 s on 4 vCPUs (Intel Xeon).", "HSE06 single point with band energies (18 atoms, 36 k-points, bands at 2 k-points, spin-polarised): 2.3 min on 16 vCPUs (Intel Xeon).", "HSE06 single point, 4 runs (spin-polarised, cell with vacuum): from 2.6 min (36 atoms, 6 k-points) to 24 min (90 atoms, 4 k-points) on 16 vCPUs (Intel Xeon), summing to 46 min.", "Together these used 84 vCPU-hours.", "These runs were for 6 cuts of its faces together."]}}